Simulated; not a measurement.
{"formula": "PbTe", "space_group": "Fm-3m", "property": "the optical frequencies, with the atoms that move in each", "method": {"name": "lattice dynamics at Γ, starting from the crystal as relaxed in PBE", "program": "our DFT code", "run_in": "PBE", "as_run": ["Our DFT code calculated the vibrations at Γ by perturbation theory in PBE, for the relaxed crystal."], "in_general": "The harmonic frequencies at the zone centre of the primitive cell are calculated in the ground state's own method and magnetic order, for a metal or an insulator. They leave out the longitudinal shift, anharmonicity and the rest of the zone, so they can't show that a crystal is stable. Against 15 or more crystals' measurements, r²SCAN's and HSE06's highest frequency was typically 2 or 3% off, more if soft. Our DFT code gives the force constants, or VASP the forces on displaced atoms, from which our own scripts take them. The scripts impose the crystal's symmetry and the acoustic sum rule, and find the modes."}, "notes": ["Our DFT code calculated the vibrations at Γ by perturbation theory in PBE, for the relaxed crystal."], "values": {"lowest_optical_vibration_at_Γ_in_cm⁻¹": 24, "highest_vibration_at_Γ_without_the_longitudinal_shift_in_cm⁻¹": 24}, "structure": {"cell": {"a": 6.569}, "sites": [["Pb", "4a", 0, 0, 0], ["Te", "4b", 0.5, 0.5, 0.5]], "relaxed_in": "PBE", "starting_structure": "a measured one from the Crystallography Open Database"}, "notes_on_the_results": {"notes": ["Optical vibrations at Γ in cm⁻¹: 24 (×3). Its kinetic energy is 62% Te and 38% Pb. In a polar crystal these are the transverse frequencies.", "Each element's frequency in cm⁻¹, if one of its atoms moved in every primitive cell, all in step, with the other atoms held, as a root mean square over sites and directions: Pb 15 and Te 19. The root mean square of all the frequencies at Γ, with the three acoustic ones as zero, is 17 cm⁻¹."]}, "run_times": {"this_calculation": ["Our DFT code, PBE DFPT Γ-point phonons with their ground state, 2 runs (2 atoms): 5 s (7×7×7 k-mesh) and 11 s (11×11×11 k-mesh) on 4 vCPUs (Intel Xeon)."]}}